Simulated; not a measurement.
{"formula": "C8H24Cl6N2Re", "space_group": "Fm-3m", "property": "effective masses", "method": {"name": "r²SCAN+rVV10 without spin–orbit coupling or phonons, as the bare bands' conductivity masses, averaged over each edge's carriers at 300 K", "program": "The DFT code and BoltzTraP2 26.3.1"}, "notes": ["The distance to the next band is the least at one k-point, among the states within 0.1 eV of the edge.", "A density-of-states mass is that of one band with both spins which would hold as many carriers.", "Spin–orbit coupling on its heavy atoms can change the masses markedly.", "Spin–orbit coupling splits a degenerate valence top, and in our tests on nine cubic crystals made the holes' density-of-states mass 1.8 times lighter.", "The moments are held in their order, which a real crystal may have lost at 300 K. Another order, even of nearly the same energy, can halve or double a heavy mass.", "Values are capped at 50 mₑ. A heavier mass is only rough, and the interpolation's noise can make it far too light.", "The remaining notes are on the crystal's structure and ground state.", "Without a U, the gap in r²SCAN+rVV10 of a compound with moments on an open d shell can be several times too narrow.", "With spin–orbit coupling a gap in r²SCAN+rVV10 is usually too narrow, so it needn't be nearer the real one than the gap without.", "The magnetic orders were compared without spin–orbit coupling, which is strong on Re, and can change which is lowest.", "r²SCAN+rVV10 can choose the wrong magnetic order, or give one to a crystal that really has none."], "caution": "Some of these results are doubtful; see the notes after them.", "structure": {"cell": {"a": 12.864}, "sites": [["N", "8c", 0.25, 0.25, 0.25], ["H", "96k", 0.1348, 0.1348, 0.2668], ["Re", "4a", 0, 0, 0], ["C", "32f", 0.317, 0.317, 0.317], ["Cl", "24e", 0.1839, 0, 0]], "relaxed_in": "r²SCAN+rVV10", "starting_structure": "a measured one from the Crystallography Open Database"}, "values": {"electron_mass_mₑ": 48, "electron_density_of_states_mass_mₑ": 14, "effective_density_of_conduction_states_at_300_K_per_cm3": 1.3e+21, "conduction_bottom_at": "L", "distance_to_the_next_conduction_band_of_its_spin_eV": 0.0, "distance_to_the_conduction_bottom_of_the_other_spin_eV": 1.24, "hole_mass_mₑ": "over 50", "hole_density_of_states_mass_mₑ": 22, "effective_density_of_valence_states_at_300_K_per_cm3": 2.6e+21, "valence_top_at": "L", "distance_to_the_next_valence_band_of_its_spin_eV": 0.0, "distance_to_the_valence_top_of_the_other_spin_eV": 1.2}, "ground_state": {"method": "r²SCAN+rVV10", "program": "dft", "energy_above_hull_meV_per_atom": 100, "magnetic_order": "ferromagnetic", "kind_of_order_is_decided_in_this_method": false}, "notes_on_the_results": {"notes": ["Holes, whose edge lies at L: 61 mₑ in all directions. Their density-of-states mass, that of one band with both spins which would hold as many carriers as all their valleys do, is 22.0 mₑ. Two bands of one spin meet at the edge, to within 5 meV. The other spin's edge lies about 1.20 eV lower.", "The interpolation failed our checks on a uniform k-mesh of 125 points, so these masses are from one of 343, with any finer points near the band edges.", "The remaining notes are on the crystal's structure and ground state.", "The magnetic order is undecided, since the lowest states are too close to rank with confidence. The spins lie 9.1 Å or more apart and hardly couple, so they would be paramagnetic at all but the lowest temperatures."], "on_the_method": {"known_error": "We have no test on magnets or on crystals of molecules or on bands as narrow as its electrons' and holes', whose masses depend strongly on the functional, and whose real carriers often hop as small polarons."}}, "run_times": {"this_property": ["r²SCAN+rVV10 single point with band energies, 10 runs (41 atoms, 4×4×4 k-mesh, spin-polarised): from 9 s (bands at 10 k-points) to 63 s (bands at 320 k-points) on 16 vCPUs, summing to 4.8 min.", "BoltzTraP2, band interpolation and Boltzmann transport, 2 runs (41 atoms, 6 bands): 3 s (12 irreducible k-points) and 3 s (67 irreducible k-points) on 4 vCPUs (AMD EPYC).", "Together these used 77 vCPU-minutes."]}}